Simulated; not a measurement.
{"formula": "InAs", "space_group": "F-43m", "property": "the electronic and static permittivities, Born charges and optical vibrations at Γ", "method": {"name": "the dielectric response, starting from the crystal as relaxed in HSE06+D3", "program": "our DFT code", "run_in": "HSE06+D3", "as_run": ["Our DFT code calculated the response to a field and the vibrations at Γ by perturbation theory in HSE06+D3, for the relaxed crystal."], "by_quantity": ["birefringence: HSE06+D3, of the electrons alone, at long wavelengths; in size", "refractive index: HSE06+D3, of the electrons alone, at long wavelengths"], "in_general": "Perturbation theory gives the electronic permittivity and, except in most magnets, the Born charges. Where it can't take the ground state's functional, another stands in. Harmonic vibrations give the ions' part. Against measurements, r²SCAN's electronic permittivity was typically 5% off (HSE06's 2%), at worst 31% high or 66% low, and the top frequency 3%. Across 120 crystals, r²SCAN's static permittivity was typically 4% off below 20, and 21% above. Our DFT code gives the electrons' response and force constants. A repeat uses VASP. Our own scripts take slopes where runs give only forces or Berry phases, impose symmetry and sum rules, find the modes, and apply Gonze and Lee's formulas."}, "notes": ["Our DFT code calculated the response to a field and the vibrations at Γ by perturbation theory in HSE06+D3, for the relaxed crystal."], "structure": {"cell": {"a": 6.026}, "sites": [["In", "4a", 0, 0, 0], ["As", "4c", 0.25, 0.25, 0.25]], "relaxed_in": "HSE06+D3", "starting_structure": "a measured one from the Crystallography Open Database"}, "values": {"electronic_permittivity": 11.3, "static_permittivity": 13.8, "refractive_index": 3.362, "birefringence": 0, "lowest_optical_vibration_at_Γ_in_cm⁻¹": 225, "highest_vibration_at_Γ_without_the_longitudinal_shift_in_cm⁻¹": 225, "highest_vibration_at_Γ_with_the_longitudinal_shift_in_cm⁻¹": 248}, "notes_on_the_results": {"notes": ["Electronic permittivity ε∞, with the ions held: 11.30. Well below the gap and above the vibrations, the mean gives a refractive index of 3.362.", "Born charges in e, as means over directions: In +2.52, As −2.52.", "Static permittivity, with the ions free and the cell held: 13.8. The ions' part comes from the vibration at 225 cm⁻¹, whose kinetic energy is 61% As and 39% In.", "Optical vibrations at Γ, without the longitudinal shift, in cm⁻¹: 225* (×3). Those marked * are infrared-active. With the field that a long polar wave brings, the highest frequency in any direction is 248 cm⁻¹."]}, "run_times": {"this_calculation": ["Our DFT code, HSE06+D3 DFPT Γ-point phonons with their ground state (2 atoms, 9×9×9 k-mesh): 44 s on 32 vCPUs (AMD EPYC).", "Our DFT code, HSE06 single point (2 atoms, 5×5×5 k-mesh): 4 s on 16 vCPUs (Intel Xeon).", "Our DFT code, HSE06 DFPT permittivity and Born charges with their ground state (2 atoms, 5×5×5 k-mesh, 8×8×8 non-uniform k-mesh for the field's response in a reduced basis, 3×3×3 k-mesh for the exact exchange in that response): 38 s on 16 vCPUs (Intel Xeon).", "Together these used 35 vCPU-minutes."]}}